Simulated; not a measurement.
{"formula": "NaTl2IrF6", "space_group": "Fm-3m", "property": "Mössbauer parameters", "of": {"nucleus": "193Ir"}, "method": {"name": "r²SCAN", "program": "dft", "known_error": "In our tests its isomer shifts missed 7 measured ones by 0.12 mm/s on average, of a range of 2.5, but none was in an alloy."}, "notes": ["The parameters are for atoms at rest. They are calculated with harder PAW data than usual. Velocities are for the γ ray of 73 keV.", "The isomer shift is against Ir metal, from the density at the nucleus by a straight line that is fitted to the measured shifts of 7 sites. So few sites make the known error itself unsure, and five of them are complex ions, which we calculated in salts of our own choice.", "The values leave out spin–orbit coupling.", "The remaining notes are on the crystal's structure and ground state.", "In our tests on compounds of Rh, Ir, Pd, Pt or Au with oxygen or a halogen, the gap in r²SCAN was typically 30 to 50% narrower than HSE06's, which may itself be too wide.", "With spin–orbit coupling a gap in r²SCAN is usually too narrow, so it needn't be nearer the real one than the gap without."], "values": {"sites": {"Ir": {"isomer_shift_mm_per_s": -3.05, "quadrupole_splitting_mm_per_s": 0}}}, "structure": {"cell": {"a": 8.518}, "sites": [["Na", "4a", 0, 0, 0], ["Tl", "8c", 0.25, 0.25, 0.25], ["Ir", "4b", 0.5, 0.5, 0.5], ["F", "24e", 0.2632, 0, 0]], "relaxed_in": "r²SCAN", "starting_structure": "a calculated one from the Alexandria database"}, "ground_state": {"method": "r²SCAN", "program": "dft", "energy_above_hull_meV_per_atom": 0, "magnetic_order": "none"}, "notes_on_the_results": {"notes": ["By Löwdin's projections, Ir's d orbitals hold 7.16 electrons. These counts move charge from anions to cations, so they compare only between sites with like neighbours, and to about 0.03 electron."]}, "run_times": {"this_property": ["r²SCAN single point with electric field gradients (10 atoms, 6×6×6 k-mesh, 800 eV cutoff): 17 s on 4 vCPUs (Intel Xeon).", "r²SCAN single point (10 atoms, 6×6×6 k-mesh): 9 s on 4 vCPUs (Intel Xeon).", "Together these used 1.7 vCPU-minutes."]}}